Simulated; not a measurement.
{"series": "Guests on S's site in WS2 (P6_3/mmc)", "what_changes": "the guest", "about": "These values are gathered from the members' own records, and the series may have further members that aren't given here. A pair of members is compared in the methods that have both. The methods disagree on it if two put it in opposite orders, each by more than any stated margin, and it's otherwise too close to tell if one is within that margin. Signs are counted likewise. A percentage is null where the mean size is within the margin. Agreement between methods doesn't show that they're right.", "quantities": [{"quantity": "the donor level, at which it stops being positive, in eV below the conduction-band bottom", "methods_and_checks": ["Each member is one guest atom in a supercell at one k-point, corrected for the cell's size, and usually by a larger cell in r²SCAN, which in narrow gaps has four. With VASP its structures were searched for in PBEsol and relaxed in r²SCAN, with rVV10 where that is named. The hybrids HSE06 and DD-RSH-CAM, in our DFT code, start mainly from those and from each other's, and r²SCAN's levels are set against HSE06's band edges, so the three aren't independent. Spin–orbit coupling is left out. Where an element has several sites, members may be on different ones. A value that isn't settled is left out, and the members' own records have further doubts. On 104 measured levels r²SCAN was 14% of the gap off on average, which passed our mark. It missed on 3d metals on a site and in Ge. On 105 measured levels HSE06 was 13% of the gap off on average, which passed our mark. It missed on 3d metals on a site, on interstitials and in Ge. On 98 measured levels DD-RSH-CAM was 16% of the gap off on average, which passed our mark. It missed on 3d metals on a site, on interstitials, in Ge, on single acceptors, on interstitial hydrogen and on 3d metals. The tests of the method as it's run here weren't blind: the calculation, and our rules for which values count, were refined after results on those cases had been seen, though nothing was fitted to them. In earlier blind tests against measurement, all three passed our mark on hydrogen and missed it on single donors, and r²SCAN passed it on 3d metals and missed it on single acceptors. A level in the gap is never negative, so the tally of signs says nothing here."], "members": [{"member": "H", "r²SCAN+rVV10": 1.18, "HSE06": 1.28, "DD-RSH-CAM": 1.26}, {"member": "B", "note": "None was found in each method. It has no larger supercell."}, {"member": "C", "note": "None is counted, though there may be one, in each method."}, {"member": "N", "note": "None was found in each method."}, {"member": "O", "note": "None was found in each method."}, {"member": "F", "r²SCAN+rVV10": 0.75, "HSE06": 0.92, "DD-RSH-CAM": 0.92}, {"member": "Si", "note": "None was found in HSE06 and DD-RSH-CAM. None is counted, though there may be one, in r²SCAN+rVV10."}, {"member": "P", "note": "None was found in each method."}, {"member": "Cl", "r²SCAN+rVV10": 0.41, "HSE06": 0.5, "DD-RSH-CAM": 0.49}, {"member": "Ge", "note": "None was found in HSE06 and DD-RSH-CAM. None is counted, though there may be one, in r²SCAN+rVV10."}, {"member": "As", "note": "None was found in each method."}, {"member": "Se", "note": "None was found in each method."}, {"member": "Br", "r²SCAN+rVV10": 0.4, "HSE06": 0.47, "DD-RSH-CAM": 0.47}, {"member": "Sn", "note": "None was found in HSE06.", "r²SCAN+rVV10": 1.52, "DD-RSH-CAM": 1.6}, {"member": "Sb", "note": "None was found in each method."}, {"member": "Te", "note": "None was found in each method."}, {"member": "I", "r²SCAN+rVV10": 0.4, "HSE06": 0.42, "DD-RSH-CAM": 0.44}, {"member": "Bi", "note": "None was found in each method."}], "agreement": {"margin": 0.05, "all methods": {"on_each_member's_sign": {"agree": 6, "disagree": 0}, "on_each_pair's_order": {"agree": 12, "disagree": 0, "too_close_to_tell": 3}}, "DD-RSH-CAM against r²SCAN+rVV10": {"on_each_member's_sign": {"agree": 6, "disagree": 0}, "on_each_pair's_order": {"agree": 12, "disagree": 0, "too_close_to_tell": 3}, "mean_difference": 0.0867, "mean_absolute_difference_as_percent_of_the_mean_size": 11.2, "mean_absolute_difference_in_changes_between_members_as_percent_of_their_mean_size": 8.2}, "HSE06 against r²SCAN+rVV10": {"on_each_member's_sign": {"agree": 5, "disagree": 0}, "on_each_pair's_order": {"agree": 7, "disagree": 0, "too_close_to_tell": 3}, "mean_difference": 0.09, "mean_absolute_difference_as_percent_of_the_mean_size": 14.3, "mean_absolute_difference_in_changes_between_members_as_percent_of_their_mean_size": 17.3}}}, {"quantity": "the acceptor level, at which it turns negative, in eV above the valence-band top", "methods_and_checks": ["Each member is one guest atom in a supercell at one k-point, corrected for the cell's size, and usually by a larger cell in r²SCAN, which in narrow gaps has four. With VASP its structures were searched for in PBEsol and relaxed in r²SCAN, with rVV10 where that is named. The hybrids HSE06 and DD-RSH-CAM, in our DFT code, start mainly from those and from each other's, and r²SCAN's levels are set against HSE06's band edges, so the three aren't independent. Spin–orbit coupling is left out. Where an element has several sites, members may be on different ones. A value that isn't settled is left out, and the members' own records have further doubts. On 104 measured levels r²SCAN was 14% of the gap off on average, which passed our mark. It missed on 3d metals on a site and in Ge. On 105 measured levels HSE06 was 13% of the gap off on average, which passed our mark. It missed on 3d metals on a site, on interstitials and in Ge. On 98 measured levels DD-RSH-CAM was 16% of the gap off on average, which passed our mark. It missed on 3d metals on a site, on interstitials, in Ge, on single acceptors, on interstitial hydrogen and on 3d metals. The tests of the method as it's run here weren't blind: the calculation, and our rules for which values count, were refined after results on those cases had been seen, though nothing was fitted to them. In earlier blind tests against measurement, all three passed our mark on hydrogen and missed it on single donors, and r²SCAN passed it on 3d metals and missed it on single acceptors. A level in the gap is never negative, so the tally of signs says nothing here."], "members": [{"member": "H", "r²SCAN+rVV10": 0.98, "HSE06": 0.88, "DD-RSH-CAM": 0.92}, {"member": "B", "note": "A hydrogen-like model gives it in HSE06 and DD-RSH-CAM. It has no larger supercell.", "r²SCAN+rVV10": 0.13, "HSE06": 0.09, "DD-RSH-CAM": 0.09}, {"member": "C", "r²SCAN+rVV10": 0.61, "HSE06": 0.53, "DD-RSH-CAM": 0.59}, {"member": "N", "note": "It is probably shallower than is given in r²SCAN+rVV10. A spread carrier makes it less sure in HSE06 and DD-RSH-CAM.", "r²SCAN+rVV10": 0.12, "HSE06": 0.24, "DD-RSH-CAM": 0.31}, {"member": "O", "note": "None was found in each method."}, {"member": "F", "r²SCAN+rVV10": 1.31, "HSE06": 1.27, "DD-RSH-CAM": 1.29}, {"member": "Si", "note": "A spread carrier makes it less sure in HSE06 and DD-RSH-CAM. It isn't settled in r²SCAN+rVV10.", "HSE06": 0.19, "DD-RSH-CAM": 0.27}, {"member": "P", "note": "A hydrogen-like model gives it in r²SCAN+rVV10 and HSE06. A spread carrier makes it less sure in DD-RSH-CAM.", "r²SCAN+rVV10": 0.09, "HSE06": 0.09, "DD-RSH-CAM": 0.11}, {"member": "Cl", "r²SCAN+rVV10": 1.51, "HSE06": 1.48, "DD-RSH-CAM": 1.51}, {"member": "Ge", "note": "A spread carrier makes it less sure in HSE06 and DD-RSH-CAM. It isn't settled in r²SCAN+rVV10.", "HSE06": 0.12, "DD-RSH-CAM": 0.2}, {"member": "As", "note": "A hydrogen-like model gives it in each method.", "r²SCAN+rVV10": 0.09, "HSE06": 0.09, "DD-RSH-CAM": 0.09}, {"member": "Se", "note": "None was found in each method."}, {"member": "Br", "note": "None was found in r²SCAN+rVV10 and DD-RSH-CAM.", "HSE06": 1.58}, {"member": "Sn", "r²SCAN+rVV10": 0.64, "HSE06": 0.55, "DD-RSH-CAM": 0.61}, {"member": "Sb", "note": "A hydrogen-like model gives it in each method.", "r²SCAN+rVV10": 0.09, "HSE06": 0.09, "DD-RSH-CAM": 0.09}, {"member": "Te", "note": "None was found in each method."}, {"member": "I", "r²SCAN+rVV10": 1.49, "HSE06": 1.47, "DD-RSH-CAM": 1.48}, {"member": "Bi", "r²SCAN+rVV10": 0.24, "HSE06": 0.09, "DD-RSH-CAM": 0.16}], "agreement": {"margin": 0.05, "all methods": {"on_each_member's_sign": {"agree": 14, "disagree": 0}, "on_each_pair's_order": {"agree": 68, "disagree": 1, "too_close_to_tell": 22}}, "DD-RSH-CAM against HSE06": {"on_each_member's_sign": {"agree": 14, "disagree": 0}, "on_each_pair's_order": {"agree": 73, "disagree": 0, "too_close_to_tell": 18}, "mean_difference": 0.0386, "mean_absolute_difference_as_percent_of_the_mean_size": 7.5, "mean_absolute_difference_in_changes_between_members_as_percent_of_their_mean_size": 6.2}, "r²SCAN+rVV10 against HSE06": {"on_each_member's_sign": {"agree": 12, "disagree": 0}, "on_each_pair's_order": {"agree": 49, "disagree": 1, "too_close_to_tell": 16}, "mean_difference": 0.0358, "mean_absolute_difference_as_percent_of_the_mean_size": 9.8, "mean_absolute_difference_in_changes_between_members_as_percent_of_their_mean_size": 11.9}}}, {"quantity": "formation energy from the elements at 0 K, with the Fermi level in mid-gap, in eV", "methods_and_checks": ["The guest comes from its element at 0 K, and any atom that it replaces returns to its own, so no compound limits their chemical potentials. The Fermi level is in the middle of HSE06's gap, and each method has its own lowest charge there. The elements have r²SCAN's structures and magnetic orders in each method, but for weak moments and moves worth under 0.05 eV, and any change that r²SCAN found in a larger supercell is added in each. Unless it's noted otherwise, the r²SCAN and rev-vdW-DF2 values are VASP's, shifted by our DFT code's difference from it on single points in r²SCAN. The HSE06 value comes from the same code and supercells as its levels, with no dispersion forces. The rev-vdW-DF2 value comes from single points in VASP on r²SCAN's structures and spins, at each charge within 0.5 eV of the lowest in r²SCAN. HSE06's and rev-vdW-DF2's formation energies haven't been checked against measurements."], "members": [{"member": "H", "r²SCAN+rVV10": 3.05, "HSE06": 2.95, "rev-vdW-DF2": 3.05}, {"member": "B", "note": "It has no larger supercell.", "r²SCAN+rVV10": 3.54, "HSE06": 3.34, "rev-vdW-DF2": 3.51}, {"member": "C", "r²SCAN+rVV10": 3.6, "HSE06": 3.58, "rev-vdW-DF2": 3.6}, {"member": "N", "r²SCAN+rVV10": 1.18, "HSE06": 1.35, "rev-vdW-DF2": 1.17}, {"member": "O", "r²SCAN+rVV10": -1.37, "HSE06": -1.11, "rev-vdW-DF2": -1.37}, {"member": "F", "note": "The charge in mid-gap is +1 in r²SCAN+rVV10, 0 in HSE06, +1 in rev-vdW-DF2.", "r²SCAN+rVV10": -0.19, "HSE06": 0.06, "rev-vdW-DF2": 0.01}, {"member": "Si", "r²SCAN+rVV10": 3.29, "HSE06": 3.17, "rev-vdW-DF2": 3.15}, {"member": "P", "r²SCAN+rVV10": 1.2, "HSE06": 1.05, "rev-vdW-DF2": 1.13}, {"member": "Cl", "r²SCAN+rVV10": 1.13, "HSE06": 1.51, "rev-vdW-DF2": 1.17}, {"member": "Ge", "r²SCAN+rVV10": 3.29, "HSE06": 3.19, "rev-vdW-DF2": 3.1}, {"member": "As", "r²SCAN+rVV10": 1.43, "HSE06": 1.3, "rev-vdW-DF2": 1.38}, {"member": "Se", "r²SCAN+rVV10": 0.47, "HSE06": 0.42, "rev-vdW-DF2": 0.5}, {"member": "Br", "r²SCAN+rVV10": 1.9, "HSE06": 2.03, "rev-vdW-DF2": 1.91}, {"member": "Sn", "r²SCAN+rVV10": 3.6, "HSE06": 3.6, "rev-vdW-DF2": 3.35}, {"member": "Sb", "r²SCAN+rVV10": 2.31, "HSE06": 2.18, "rev-vdW-DF2": 2.21}, {"member": "Te", "r²SCAN+rVV10": 1.5, "HSE06": 1.43, "rev-vdW-DF2": 1.46}, {"member": "I", "r²SCAN+rVV10": 2.72, "HSE06": 2.81, "rev-vdW-DF2": 2.61}, {"member": "Bi", "r²SCAN+rVV10": 2.68, "HSE06": 2.61, "rev-vdW-DF2": 2.6}], "agreement": {"margin": 0.1, "all methods": {"on_each_member's_sign": {"agree": 17, "disagree": 0, "too_close_to_tell": 1}, "on_each_pair's_order": {"agree": 138, "disagree": 2, "too_close_to_tell": 13}}, "HSE06 against r²SCAN+rVV10": {"on_each_member's_sign": {"agree": 17, "disagree": 0, "too_close_to_tell": 1}, "on_each_pair's_order": {"agree": 140, "disagree": 1, "too_close_to_tell": 12}, "mean_difference": 0.00778, "mean_absolute_difference_as_percent_of_the_mean_size": 6.3, "mean_absolute_difference_in_changes_between_members_as_percent_of_their_mean_size": 11.5}, "rev-vdW-DF2 against r²SCAN+rVV10": {"on_each_member's_sign": {"agree": 17, "disagree": 0, "too_close_to_tell": 1}, "on_each_pair's_order": {"agree": 142, "disagree": 0, "too_close_to_tell": 11}, "mean_difference": -0.0439, "mean_absolute_difference_as_percent_of_the_mean_size": 3.5, "mean_absolute_difference_in_changes_between_members_as_percent_of_their_mean_size": 6.7}}}, {"quantity": "its charge with the Fermi level in mid-gap", "methods_and_checks": ["Each member is one guest atom in a supercell at one k-point, corrected for the cell's size, and usually by a larger cell in r²SCAN, which in narrow gaps has four. With VASP its structures were searched for in PBEsol and relaxed in r²SCAN, with rVV10 where that is named. The hybrids HSE06 and DD-RSH-CAM, in our DFT code, start mainly from those and from each other's, and r²SCAN's levels are set against HSE06's band edges, so the three aren't independent. Spin–orbit coupling is left out. Where an element has several sites, members may be on different ones. A value that isn't settled is left out, and the members' own records have further doubts. On 104 measured levels r²SCAN was 14% of the gap off on average, which passed our mark. It missed on 3d metals on a site and in Ge. On 105 measured levels HSE06 was 13% of the gap off on average, which passed our mark. It missed on 3d metals on a site, on interstitials and in Ge. On 98 measured levels DD-RSH-CAM was 16% of the gap off on average, which passed our mark. It missed on 3d metals on a site, on interstitials, in Ge, on single acceptors, on interstitial hydrogen and on 3d metals. The tests of the method as it's run here weren't blind: the calculation, and our rules for which values count, were refined after results on those cases had been seen, though nothing was fitted to them. In earlier blind tests against measurement, all three passed our mark on hydrogen and missed it on single donors, and r²SCAN passed it on 3d metals and missed it on single acceptors. In the tallies, a charge of 0 or two equal charges count as too close to tell."], "members": [{"member": "H", "r²SCAN+rVV10": 0.0, "HSE06": 0.0, "DD-RSH-CAM": 0.0}, {"member": "B", "note": "It has no larger supercell.", "r²SCAN+rVV10": -1.0, "HSE06": -1.0, "DD-RSH-CAM": -1.0}, {"member": "C", "r²SCAN+rVV10": -1.0, "HSE06": -1.0, "DD-RSH-CAM": -1.0}, {"member": "N", "r²SCAN+rVV10": -1.0, "HSE06": -1.0, "DD-RSH-CAM": -1.0}, {"member": "O", "r²SCAN+rVV10": 0.0, "HSE06": 0.0, "DD-RSH-CAM": 0.0}, {"member": "F", "r²SCAN+rVV10": 1.0, "HSE06": 0.0, "DD-RSH-CAM": 0.0}, {"member": "Si", "r²SCAN+rVV10": -1.0, "HSE06": -1.0, "DD-RSH-CAM": -1.0}, {"member": "P", "r²SCAN+rVV10": -1.0, "HSE06": -1.0, "DD-RSH-CAM": -1.0}, {"member": "Cl", "r²SCAN+rVV10": 1.0, "HSE06": 1.0, "DD-RSH-CAM": 1.0}, {"member": "Ge", "r²SCAN+rVV10": -1.0, "HSE06": -1.0, "DD-RSH-CAM": -1.0}, {"member": "As", "r²SCAN+rVV10": -1.0, "HSE06": -1.0, "DD-RSH-CAM": -1.0}, {"member": "Se", "r²SCAN+rVV10": 0.0, "HSE06": 0.0, "DD-RSH-CAM": 0.0}, {"member": "Br", "r²SCAN+rVV10": 1.0, "HSE06": 1.0, "DD-RSH-CAM": 1.0}, {"member": "Sn", "r²SCAN+rVV10": -1.0, "HSE06": -1.0, "DD-RSH-CAM": -1.0}, {"member": "Sb", "r²SCAN+rVV10": -1.0, "HSE06": -1.0, "DD-RSH-CAM": -1.0}, {"member": "Te", "r²SCAN+rVV10": 0.0, "HSE06": 0.0, "DD-RSH-CAM": 0.0}, {"member": "I", "r²SCAN+rVV10": 1.0, "HSE06": 1.0, "DD-RSH-CAM": 1.0}, {"member": "Bi", "r²SCAN+rVV10": -1.0, "HSE06": -1.0, "DD-RSH-CAM": -1.0}], "agreement": {"all methods": {"on_each_member's_sign": {"agree": 13, "disagree": 0, "too_close_to_tell": 5}, "on_each_pair's_order": {"agree": 92, "disagree": 0, "too_close_to_tell": 61}}, "HSE06 against r²SCAN+rVV10": {"on_each_member's_sign": {"agree": 13, "disagree": 0, "too_close_to_tell": 5}, "on_each_pair's_order": {"agree": 92, "disagree": 0, "too_close_to_tell": 61}, "mean_difference": -0.0556, "mean_absolute_difference_as_percent_of_the_mean_size": 7.1, "mean_absolute_difference_in_changes_between_members_as_percent_of_their_mean_size": 12.5}, "DD-RSH-CAM against r²SCAN+rVV10": {"on_each_member's_sign": {"agree": 13, "disagree": 0, "too_close_to_tell": 5}, "on_each_pair's_order": {"agree": 92, "disagree": 0, "too_close_to_tell": 61}, "mean_difference": -0.0556, "mean_absolute_difference_as_percent_of_the_mean_size": 7.1, "mean_absolute_difference_in_changes_between_members_as_percent_of_their_mean_size": 12.5}}}, {"quantity": "the distance from the guest to its nearest atom at that charge, in Å", "methods_and_checks": ["It is VASP's, in the first supercell, after a search in PBEsol, and wasn't checked against measurement. Each functional relaxes from the last one's structure, and stops once it's predicted to gain under 8 meV more (16 in r²SCAN, after its first step), so distances may be a few hundredths of an Å off its own minimum, or still the last one's."], "members": [{"member": "H", "r²SCAN+rVV10": 2.01}, {"member": "B", "note": "It has no larger supercell.", "r²SCAN+rVV10": 2.12}, {"member": "C", "r²SCAN+rVV10": 2.04}, {"member": "N", "r²SCAN+rVV10": 2.03}, {"member": "O", "r²SCAN+rVV10": 2.08}, {"member": "F", "r²SCAN+rVV10": 2.21}, {"member": "Si", "r²SCAN+rVV10": 2.46}, {"member": "P", "r²SCAN+rVV10": 2.44}, {"member": "Cl", "r²SCAN+rVV10": 2.45}, {"member": "Ge", "r²SCAN+rVV10": 2.53}, {"member": "As", "r²SCAN+rVV10": 2.54}, {"member": "Se", "r²SCAN+rVV10": 2.52}, {"member": "Br", "r²SCAN+rVV10": 2.57}, {"member": "Sn", "r²SCAN+rVV10": 2.83}, {"member": "Sb", "r²SCAN+rVV10": 2.72}, {"member": "Te", "r²SCAN+rVV10": 2.69}, {"member": "I", "r²SCAN+rVV10": 2.71}, {"member": "Bi", "r²SCAN+rVV10": 2.81}]}]}